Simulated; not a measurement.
{"formula": "PtSnSe", "space_group": "Pca2_1", "property": "point defect", "of": {"defect": "Sn vacancy"}, "method": {"name": "r²SCAN supercell at one k-point, searched from several starting structures in PBEsol, corrected for its size, and set against HSE06's band edges", "program": "VASP 6.6.1, with our DFT code for the band edges and the permittivity, and pydefect 0.10.1 for the correction", "known_error": "This sort of defect wasn't checked systematically, but donors' levels deeper than 0.1 eV were 0.4 eV from measured ones on average, and anion vacancies' 0.6 eV; formation energies were 0.5 eV off for Schottky and Frenkel pairs, nearly all in halides, and a like calculation of neutral oxygen vacancies was 0.8 eV off."}, "notes": ["Charges from +2 to −4 were calculated, in a supercell of 48 atoms whose images lie 10.9 Å apart. There, at one mean-value k-point, away from Γ, VASP relaxed 23 defect structures with PBEsol, and then, with r²SCAN, the best at each charge that the defect held. A relaxation stops, often at its first step in the second functional, once it is predicted to gain under 4 meV more in the first or 8 meV in the second, and that gain is counted. One that runs out of steps may have up to 50 meV left. The size correction (after Kumagai and Oba) uses a static permittivity of 25 to 29 by axis.", "This method has missed carriers that trap themselves on low-spin Co in its oxides, so it may miss one on Pt here, and a level near a band edge may in truth be deeper."], "caution": "Some of these results are doubtful; see the notes after them.", "structure": {"cell": {"a": 6.319, "b": 6.335, "c": 6.297}, "sites": [["Pt", "4a", 0.0009, 0.2457, 0], ["Sn", "4a", 0.1207, 0.6276, 0.1201], ["Se", "4a", 0.1223, 0.1286, 0.3783]], "relaxed_in": "r²SCAN", "starting_structure": "a calculated one from the Materials Cloud three-dimensional crystals database, as copied in the data set Massive Atomic Diversity"}, "values": {"host_band_gap_eV": 0.64, "stable_charges": [2, 1, 0], "transition_levels": [{"charges": "+2/+1", "above_valence_band_eV": 0.49, "below_conduction_band_eV": 0.15}, {"charges": "+1/0", "above_valence_band_eV": 0.64, "below_conduction_band_eV": 0.0}], "formation_energy_with_fermi_level_at_valence_band_top_eV": {"+2": 1.05, "+1": 1.54, "0": 2.18}, "formation_energy_with_fermi_level_in_mid_gap_eV": 1.69, "growth_for_these_energies": {"favours_the_defect": "most", "chemical_potentials_from_elements_at_0_K_eV": {"Sn": -1.13}, "in_equilibrium_with": ["solid PtSe₂ from the Materials Project", "solid Pt₅Se₄ from the Materials Project"]}, "opposite_growth": {"chemical_potentials_from_elements_at_0_K_eV": {"Sn": -0.2}, "in_equilibrium_with": ["solid PtSn from the Materials Project", "solid SnSe from the Materials Project"], "adds_to_formation_energy_eV": 0.92}, "unpaired_electrons": {"+2": 0, "+1": 1, "0": 0}}, "ground_state": {"method": "r²SCAN", "program": "our DFT code", "energy_above_hull_meV_per_atom": 0, "magnetic_order": "none"}, "notes_on_the_results": {"notes": ["Aligned by the mean electrostatic potential, HSE06's valence-band top lies 0.18 eV below r²SCAN's, and its conduction-band bottom 0.03 eV above r²SCAN's, whose gap is 0.43 eV with the supercell's settings. These values leave out spin–orbit coupling, which hardly changes the ground state's gap. Unless it is said below, a deep level stays put while those edges move, so its depth changes by that edge's shift.", "At a charge of +1 and 0 the electron has a wide orbital made of the band's own states, so that electron's energy is counted from the conduction-band bottom, and moves with it from r²SCAN to HSE06.", "At a charge of 0, one Se atom nearby moves 2.5 Å, into the empty site, and then has 3 Pt at 2.59 to 2.63 Å. At a charge of +1, with one unpaired electron and 42% of the atoms' spin on four Pt and one Sn, one Se atom nearby moves 2.5 Å, into the empty site, and then has 3 Pt at 2.60 Å. At a charge of +2, one Se atom nearby moves 2.5 Å, into the empty site, and then has 3 Pt at 2.59 Å.", "The following capture's numbers are only for information, and aren't settled, since a carrier has a wide orbital, which so small a cell confines. At a charge of +1 the defect can capture a hole from the valence-band top, which frees 0.49 eV. The atoms then move, by 1.4 amu^½ Å in mass-weighted distance, and give 0.06 eV to phonons, so the emission peaks at 0.44 eV. Of that relaxation, 0.02 eV is the correction for the cell's size, mostly for the ions' polarisation beyond it. The motion and its forces are only those within the cell. They relax too little within the cell for the phonons' energy to be told from noise, but by a classical estimate the band is 0.13 eV wide at half its height at 300 K. As it came, that energy is 15 meV, for a Huang–Rhys factor of 3.7, which is only for information. The two states' parabolas cross 0.85 eV up, which is the classical barrier to capture without light. Any error in HSE06's gap passes into these energies.", "With the Fermi level at the valence-band top, the formation energy is 3.48 eV at a charge of −1, 4.08 eV at −2, 5.08 eV at −3 and 6.17 eV at −4. By these runs those charges are never stable, and in a larger cell the defect may not keep them.", "The charge +1 is stable by only 0.07 eV, which is within this method's error, so it may not be stable at all. At a charge of 0, +1 and +2 it has in effect become Se on Sn's site beside a vacancy of Se. No barrier to that change was calculated, so a plain vacancy may persist, with other levels. Only the nearest neighbours are listed, so longer bonds may be left out.", "The remaining notes are on the crystal's structure and ground state.", "In r²SCAN, a gap as narrow as this crystal's is often half the real one, or less."]}, "run_times": {"this_property": ["Our DFT code, r²SCAN single point (12 atoms, 36 k-points): 12 s on 4 vCPUs (AMD EPYC).", "Our DFT code, HSE06 single point with band energies, 2 runs (12 atoms, 54 k-points): 1.8 min (bands at 1 k-point) and 2.9 min (bands at 6 k-points) on 16 vCPUs (AMD EPYC).", "Our DFT code, HSE06 single point (12 atoms, 54 k-points): 75 s on 16 vCPUs (AMD EPYC).", "Our DFT code, r²SCAN single point with band energies (12 atoms, 5×5×5 k-mesh, bands at 4 k-points): 19 s on 4 vCPUs (AMD EPYC).", "Our DFT code, r²SCAN DFPT Γ-point phonons, permittivity and Born charges with their ground state (12 atoms, 150 k-points, 576-point k-mesh for the density and further k-points of its own for the field's response): 5.6 min on 16 vCPUs (AMD EPYC).", "pydefect, finite-size charge corrections, 28 runs: 2 to 3 s each on 4 vCPUs, summing to 62 s.", "Its runs, timed or not, include those on the perfect crystal, and any on an element, but not those behind its hull of competing phases."]}}